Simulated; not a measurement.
{"formula": "MgCu5Al2", "space_group": "P4/mmm", "property": "orbital make-up of the electronic states", "method": {"name": "r²SCAN, with Löwdin's projections of the states", "program": "our DFT code", "known_error": "In our tests on 61 crystals, our DFT code and VASP agreed within 0.05 eV on a centre and 1 point on a share nine times in ten, but another choice of orbitals often changes a share by 10 to 60% of itself, and typically moves a centre by 0.1 eV, or by 0.3 for an early metal's d and 0.7 for a metal's p."}, "notes": ["Our DFT code projects the states on free atoms' orbitals, made orthogonal by Löwdin's method, and our own script averages over energy, so counts and shares are approximate.", "A shell's centre is the mean energy of the middle 80% of its filled states, over all its element's atoms, and its marks are the means around their 10% and 90% points. Its count includes its share of the bonds, so a formally empty shell has one too.", "Energies are from the Fermi level, and states are counted down to −12 eV, or −17 for Al 3p. A shell may have gaps between its marks, so its centre is a mean and needn't be a level. Weight in a distant band can pull a mark far out, and the centre too.", "Densities of states are of both spins, and are converged to about 5%, except beside narrow peaks and in dips. Those at the Fermi level are averaged over about 0.1 eV, so beside a steep edge they take in its tail.", "The rest of the states lies in shells that aren't named, such as most elements' outer s, or in no orbital, as between the atoms. Most metals' empty p shells aren't projected on, so their neighbours' counts and shares take in part of that weight."], "values": {"filled_shells": {"Cu 3d": {"electrons_per_atom": 9.8, "centre_eV": -3.59, "lower_mark_eV": -4.8, "upper_mark_eV": -2.4}, "Al 3p": {"electrons_per_atom": 3.1, "centre_eV": -3.67, "lower_mark_eV": -7.1, "upper_mark_eV": -0.7}}, "states_at_the_fermi_level_per_eV_per_atom": 0.24, "mean_states_per_eV_per_atom_in_ranges_from_the_fermi_level": {"−1.5 to 0 eV": 0.31, "−0.3 to 0 eV": 0.25, "0 to 0.3 eV": 0.23, "0 to 1.5 eV": 0.2}, "shares_at_the_fermi_level_percent": {"Al 3p": 43, "Cu 3d": 21, "the rest": 37}, "states_at_the_fermi_level_per_eV_per_atom_of_its_element": {"Cu 3d": 0.079, "Al 3p": 0.4}}, "structure": {"cell": {"a": 4.175, "c": 5.937}, "sites": [["Mg", "1a", 0, 0, 0], ["Cu", "1d", 0.5, 0.5, 0.5], ["Cu", "4i", 0, 0.5, 0.2631], ["Al", "1b", 0, 0, 0.5], ["Al", "1c", 0.5, 0.5, 0]], "relaxed_in": "r²SCAN", "starting_structure": "a calculated one from the Open Quantum Materials Database"}, "ground_state": {"method": "r²SCAN", "program": "our DFT code", "energy_above_hull_meV_per_atom": 60, "magnetic_order": "none"}, "notes_on_the_results": {"notes": ["Within 1.5 eV of the Fermi level the density of states, per eV and atom and averaged over about 0.1 eV, is highest (0.39) at −1.35 eV. Within 1.5 eV of the Fermi level it is lowest (0.17) at +0.95 eV."]}, "run_times": {"this_property": ["Our DFT code, r²SCAN single point with density of states (8 atoms, 486 k-points, 2,816-point k-mesh for the density of states): 12 s on 16 vCPUs (AMD EPYC)."]}}